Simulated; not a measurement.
{"formula": "NaCoHfS3", "space_group": "P2_1/m", "property": "effective masses", "method": {"name": "r²SCAN without spin–orbit coupling or phonons, as the bare bands' conductivity masses, averaged over each edge's carriers at 300 K", "program": "The DFT code and BoltzTraP2 26.3.1", "known_error": "We have no test on magnets, whose masses depend strongly on the functional."}, "notes": ["A carrier's mass is the harmonic mean over directions.", "The distance to the next band is the least at one k-point, among the states within 0.1 eV of the edge.", "A density-of-states mass is that of one band with both spins which would hold as many carriers.", "The moments are held in their order, which a real crystal may have lost at 300 K. Another order, even of nearly the same energy, can halve or double a heavy mass.", "Coordinates of k are in the reciprocal axes of the conventional cell.", "The remaining notes are on the crystal's structure and ground state.", "r²SCAN's large moments can open a gap in a chalcogenide or pnictide of Fe, Co or Ni that is really a metal, as FeSe is, though a real gap may also be over twice as wide.", "r²SCAN can choose the wrong magnetic order, or give one to a crystal that really has none.", "r²SCAN puts the magnetic metals Cr, Fe and Co too low in energy beside many of their compounds, so this crystal's energy above the hull may be too high."], "caution": "Some of these results are doubtful; see the notes after them.", "structure": {"cell": {"a": 7.795, "b": 3.612, "c": 8.766, "beta": 107.93}, "sites": [["Na", "2e", 0.2135, 0.25, 0.2454], ["Co", "2e", 0.0793, 0.25, 0.5902], ["Hf", "2e", 0.6879, 0.25, 0.1712], ["S", "2e", 0.0982, 0.25, 0.8578], ["S", "2e", 0.5562, 0.25, 0.8541], ["S", "2e", 0.769, 0.25, 0.4733]], "relaxed_in": "r²SCAN", "starting_structure": "a calculated one from the Alexandria database"}, "values": {"electron_mass_mₑ": 1.7, "electron_masses_by_direction_mₑ": {"along b": 0.65, "at 4° from [101]": 4.7, "at 11° from [10−1]": 30}, "electron_density_of_states_mass_mₑ": 3.2, "effective_density_of_conduction_states_at_300_K_per_cm3": 1.4e+20, "conduction_bottom_at": "near k = (0.01, 0.45, −0.01)", "distance_to_the_next_conduction_band_of_its_spin_eV": 0.0, "distance_to_the_conduction_bottom_of_the_other_spin_eV": 0.4, "hole_mass_mₑ": 1.9, "hole_masses_by_direction_mₑ": {"along b": 0.96, "at 6° from [10−1]": 2.7, "along [101]": 6.3}, "hole_density_of_states_mass_mₑ": 2.9, "effective_density_of_valence_states_at_300_K_per_cm3": 1.2e+20, "valence_top_at": "near k = (0.14, 0.06, 0.1)", "distance_to_the_next_valence_band_of_its_spin_eV": 0.06, "distance_to_the_valence_top_of_the_other_spin_eV": 0.04}, "ground_state": {"method": "r²SCAN", "program": "dft", "energy_above_hull_meV_per_atom": 30, "magnetic_order": "ferromagnetic", "kind_of_order_is_decided_in_this_method": false}, "notes_on_the_results": {"notes": ["HSE06 puts the conduction bottom at zone-boundary point k = (0, 0, 0.5), so the electrons' masses may differ from these.", "HSE06 puts the valence top near k = (0.17, 0.17, 0.17), so the holes' masses may differ from these.", "The gap of these bands, 0.19 eV, is well under HSE06's, 1.01, but HSE06 can overstate the gaps of such compounds, so either may be the nearer.", "The real crystal may be a metal, without these band edges.", "The remaining notes are on the crystal's structure and ground state.", "The magnetic order is undecided, since the lowest states are too close to rank with confidence."]}, "run_times": {"this_property": ["r²SCAN single point with band energies, 7 runs (12 atoms, 168 k-points, spin-polarised): from 14 s (bands at 2 k-points) to 46 s (bands at 320 k-points) on 16 vCPUs (Intel Xeon), summing to 3.5 min.", "BoltzTraP2, band interpolation and Boltzmann transport (12 atoms, 7 bands, 619 irreducible k-points): 43 s on 4 vCPUs (AMD EPYC).", "Together these used 58 vCPU-minutes."]}}